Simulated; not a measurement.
{"formula": "Pd8Sn2S", "space_group": "Immm", "property": "orbital make-up of the electronic states", "method": {"name": "r²SCAN, with Löwdin's projections of the states", "program": "our DFT code", "known_error": "In our tests on 61 crystals, our DFT code and VASP agreed within 0.05 eV on a centre and 1 point on a share nine times in ten, but another choice of orbitals often changes a share by 10 to 60% of itself, and typically moves a centre by 0.1 eV, or by 0.3 for an early metal's d and 0.7 for a metal's p."}, "notes": ["Our DFT code projects the states on free atoms' orbitals, made orthogonal by Löwdin's method, and our own script averages over energy, so counts and shares are approximate.", "A shell's centre is the mean energy of the middle 80% of its filled states, over all its element's atoms, and its marks are the means around their 10% and 90% points. Its count includes its share of the bonds, so a formally empty shell has one too.", "Energies are from the Fermi level, and states are counted down to −12 eV, or −17 for Sn 5s, Sn 5p and S 3p. A shell may have gaps between its marks, so its centre is a mean and needn't be a level. Weight in a distant band can pull a mark far out, and the centre too.", "Densities of states are of both spins, and are converged to about 5%, except beside narrow peaks and in dips. Those at the Fermi level are averaged over about 0.1 eV, so beside a steep edge they take in its tail.", "The rest of the states lies in shells that aren't named, such as most elements' outer s, or in no orbital, as between the atoms. Most metals' empty p shells aren't projected on, so their neighbours' counts and shares take in part of that weight.", "These states are calculated without spin–orbit coupling, which would split Sn 5p."], "values": {"filled_shells": {"Pd 4d": {"electrons_per_atom": 9.3, "centre_eV": -3.02, "lower_mark_eV": -5.1, "upper_mark_eV": -1.3}, "Sn 5s": {"electrons_per_atom": 1.3, "centre_eV": -8.28, "lower_mark_eV": -9.6, "upper_mark_eV": -2.2}, "Sn 5p": {"electrons_per_atom": 2.6, "centre_eV": -4.12, "lower_mark_eV": -5.8, "upper_mark_eV": -0.8}, "S 3p": {"electrons_per_atom": 4.3, "centre_eV": -6.07, "lower_mark_eV": -7.5, "upper_mark_eV": -1.2}}, "states_at_the_fermi_level_per_eV_per_atom": 0.31, "mean_states_per_eV_per_atom_in_ranges_from_the_fermi_level": {"−1.5 to 0 eV": 0.73, "−0.3 to 0 eV": 0.29, "0 to 0.3 eV": 0.36, "0 to 1.5 eV": 0.37}, "shares_at_the_fermi_level_percent": {"Pd 4d": 55, "Sn 5p": 23, "S 3p": 6, "Sn 5s": 3, "the rest": 13}, "states_at_the_fermi_level_per_eV_per_atom_of_its_element": {"Pd 4d": 0.24, "Sn 5s": 0.055, "Sn 5p": 0.39, "S 3p": 0.21}}, "structure": {"cell": {"a": 4.554, "b": 5.681, "c": 13.662}, "sites": [["Pd", "4g", 0, 0.2441, 0], ["Pd", "4i", 0, 0, 0.1953], ["Pd", "8l", 0, 0.2458, 0.3694], ["Sn", "4j", 0.5, 0, 0.3197], ["S", "2b", 0, 0.5, 0.5]], "relaxed_in": "r²SCAN", "starting_structure": "a calculated one from the Alexandria database"}, "ground_state": {"method": "r²SCAN", "program": "our DFT code", "energy_above_hull_meV_per_atom": 59, "magnetic_order": "none"}, "notes_on_the_results": {"notes": ["Within 1.5 eV of the Fermi level the density of states, per eV and atom and averaged over about 0.1 eV, is highest (1.57) at the lower end of that range. Within 1.5 eV of the Fermi level it is lowest (0.29) at −0.10 eV.", "The remaining notes are on the crystal's structure and ground state.", "The crystal's relaxation began in space group C2/m with 11 atoms in the primitive cell, and ended within 0.03 Å of the higher symmetry of space group Immm."]}, "run_times": {"this_property": ["Our DFT code, r²SCAN single point with density of states (11 atoms, 448 k-points, 2,925-point k-mesh for the density of states): 2.1 min on 16 vCPUs (Intel Xeon)."]}}